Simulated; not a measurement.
{"formula": "Ni2AuZn3", "space_group": "P4/mmm", "property": "Bader charges", "method": {"name": "r²SCAN, with Bader's analysis of the density", "program": "our DFT code", "known_error": "In our tests on over 100 crystals, our DFT code's and VASP's mean charges of an element differed by 0.01 e in the median, and by about 0.3 e at most, in perchlorates, where our DFT code's match a calculation with all the electrons."}, "notes": ["Sites are numbered by element in the order of the structure's list, and are given only where an element's atoms differ by 0.05 e or more.", "A Bader charge is not an oxidation state: in a salt it's usually smaller, and in an alloy it also counts how the atoms share the space.", "Our own script averages the atoms' charges, and gives any maximum of the density on a bond between two like atoms of a non-metal or metalloid to those atoms.", "Electrons between the atoms, as in an electride, count as an atom's unless the density has a maximum there.", "The values leave out spin–orbit coupling."], "structure": {"cell": {"a": 2.75, "c": 10.292}, "sites": [["Ni", "2g", 0, 0, 0.3499], ["Au", "1a", 0, 0, 0], ["Zn", "1d", 0.5, 0.5, 0.5], ["Zn", "2h", 0.5, 0.5, 0.1993]], "relaxed_in": "r²SCAN", "starting_structure": "a calculated one from the Alexandria database"}, "values": {"mean_charges_e": {"Ni": -0.25, "Au": -0.45, "Zn": 0.32}, "charges_of_unlike_sites_e": {"Zn1": 0.23, "Zn2": 0.37}, "mean_basin_volumes_Å3": {"Ni": 12.3, "Au": 18.7, "Zn": 11.5}}, "ground_state": {"method": "r²SCAN", "program": "our DFT code", "energy_above_hull_meV_per_atom": 21, "magnetic_order": "none"}, "run_times": {"this_property": ["Our DFT code, r²SCAN single point with Bader charges (6 atoms, 1,176 k-points): 18 s on 4 vCPUs (AMD EPYC)."]}}